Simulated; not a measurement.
{"film": "amorphous In–Ga–Zn oxide (In:Ga:Zn = 1:3:2)", "defect": "none", "method": "Plane-wave PAW DFT in VASP 6.6.1, with the potentials In_d, Ga_d_GW, Zn, O and H, at 450 eV, in a periodic amorphous cell of about 72 metal atoms, made self-consistent at the one k-point (¼, ¼, ¼). Each run begins with a rough one in PBEsol, which in a charged cell gives a BRMIX warning, as it starts from neutral atoms. Every run is a single point at a structure that r²SCAN relaxed in our DFT code, in a cell that a learned potential had quenched. The O K edge is the absorption of X-rays by one O's 1s electron, in the dipole approximation, as the mean of three polarisations. The cell is made self-consistent, without spin, with a whole 1s electron or half of one taken from that O and from the cell, in the meta-GGA r²SCAN or LAK. With that density held, the empty levels are found at four special k-points. A line's energy is its level, plus the cost in total energy of the whole hole in the same functional, plus one constant for each method, which puts crystalline ZnO's highest peak at 537.6 eV, the median of seven published spectra, which span 1.1 eV. Lines are Gaussians, 1 eV wide at half height, and there are no vibrations or excitations of a second electron. Everything is for 528 to 548 eV. The edge is where the cross-section first reaches 0.25 Mb, the mean energy is weighted by it, and a peak is a maximum that stands out by 3% of the highest. An initial-state shift is the depth of r²SCAN's 1s level with no hole, less the mean in the perfect cell. The O were drawn at random. In, Ga and Zn count as bonded to O within 2.65, 2.35 and 2.5 Å, and to H within 2.45, 2.2 and 2.25, and H to O within 1.3.", "film's_making": "The film is modelled by 8 cubic, periodic and stoichiometric cells of 168 atoms, with no surface and no hydrogen of their own. A learned potential cooled each from a melt, at 10 K/ps from 1,900 to 700 K, at no pressure. r²SCAN relaxed the cells to zero pressure, though a cube keeps a shear stress of about 1 GPa, and aged them: it put a vacancy (neutral, and +2) or a proton at each O, or a hydride beside each metal atom, relaxed, undid that and relaxed again, and kept any form that was over 0.04 eV lower with no O–O or metal–metal bond. A wider search can still find lower ones. A sputtered or ALD film isn't made so, and its structure may differ.", "known_errors": "At three sites in r²SCAN with a whole hole, a 3×3×3 mesh in place of the four k-points changed the cross-section by 1% on average, and moved the edge and peaks by at most 0.1 eV, though a faint peak can come or go. No larger cell was tried, and no second code has repeated a spectrum.", "lab_check": "Six measured peaks of crystalline β-Ga₂O₃, In₂O₃ and Mg(OH)₂ were compared with our nearest ones. On the scale that we had fixed beforehand, from the highest peaks of ZnO and MgO, r²SCAN's with a whole hole were 1.0 eV off on average, or 30% of the peaks' spacing, which misses our bar of 15%. That matched different peaks of MgO, so after seeing the spectra we set the scale here on ZnO alone. On it the miss is 0.5 eV (15%) with a whole hole in either functional, which is no fresh test. Half a hole does as well on the oxides, but gives no separate first peak in the hydroxide. The heights weren't checked, and we found no measured spectrum of a film like these or of a defect.", "series": "O K edges: perfect cells of amorphous In–Ga–Zn oxide (In:Ga:Zn = 1:3:2)", "cell": {"name": "cell 1", "atoms": "In12 Ga36 Zn24 O96", "side_Å": 12.82, "film's_density_g/cm³": 5.48}, "atoms": [{"O": "atom 102", "neighbours_(and_how_many_O_each_metal_has)": "Ga at 1.83 Å (4 O), Ga at 1.87 Å (5 O), Ga at 1.96 Å (5 O)", "initial-state_shift_in_r²SCAN_eV": -0.33, "cross-section_in_Mb_at_every_0.5_eV_from_528_eV": {"r²SCAN, whole hole": "0.00 0.00 0.00 0.00 0.00 0.00 0.01 0.03 0.09 0.19 0.31 0.49 0.83 1.14 1.19 1.04 0.87 0.77 0.68 0.58 0.55 0.58 0.68 0.86 0.85 0.74 0.72 0.71 0.66 0.55 0.48 0.45 0.44 0.45 0.42 0.39 0.37 0.34 0.35 0.37 0.38"}, "peaks_in_eV_(and_Mb)": {"r²SCAN, whole hole": "534.8 (1.20), 539.7 (0.89)", "r²SCAN, half a hole": "535.2 (1.16), 539.7 (0.97), 541.4 (0.94)", "LAK, whole hole": "534.8 (1.17), 539.7 (0.86)"}, "edge_eV": {"r²SCAN, whole hole": 532.77, "r²SCAN, half a hole": 533.04, "LAK, whole hole": 532.75}, "mean_energy_eV": {"r²SCAN, whole hole": 539.21, "r²SCAN, half a hole": 539.68, "LAK, whole hole": 539.2}}, {"O": "atom 163", "neighbours_(and_how_many_O_each_metal_has)": "Ga at 1.85 Å (4 O), Ga at 1.89 Å (4 O), Zn at 1.98 Å (4 O)", "initial-state_shift_in_r²SCAN_eV": 0.02, "cross-section_in_Mb_at_every_0.5_eV_from_528_eV": {"r²SCAN, whole hole": "0.00 0.00 0.00 0.00 0.00 0.00 0.01 0.03 0.08 0.18 0.34 0.51 0.81 1.20 1.46 1.41 1.11 1.00 0.95 0.79 0.70 0.64 0.52 0.52 0.55 0.50 0.47 0.45 0.38 0.32 0.31 0.34 0.36 0.36 0.35 0.34 0.32 0.30 0.29 0.31 0.32"}, "peaks_in_eV_(and_Mb)": {"r²SCAN, whole hole": "535.2 (1.49), 539.9 (0.55), 544.2 (0.36)", "r²SCAN, half a hole": "535.8 (1.43), 539.8 (0.77)", "LAK, whole hole": "535.1 (1.44), 539.9 (0.53), 544.5 (0.36)"}, "edge_eV": {"r²SCAN, whole hole": 532.73, "r²SCAN, half a hole": 532.96, "LAK, whole hole": 532.68}, "mean_energy_eV": {"r²SCAN, whole hole": 538.5, "r²SCAN, half a hole": 538.9, "LAK, whole hole": 538.47}}, {"O": "atom 97", "neighbours_(and_how_many_O_each_metal_has)": "Ga at 1.87 Å (4 O), Zn at 2.00 Å (5 O), In at 2.12 Å (5 O)", "initial-state_shift_in_r²SCAN_eV": 0.06, "cross-section_in_Mb_at_every_0.5_eV_from_528_eV": {"r²SCAN, whole hole": "0.00 0.00 0.00 0.00 0.00 0.04 0.13 0.23 0.42 0.74 1.06 1.10 0.90 0.72 0.63 0.59 0.53 0.46 0.45 0.54 0.63 0.55 0.51 0.62 0.74 0.76 0.68 0.62 0.57 0.48 0.45 0.44 0.43 0.43 0.43 0.42 0.39 0.37 0.38 0.40 0.42"}, "peaks_in_eV_(and_Mb)": {"r²SCAN, whole hole": "533.3 (1.13), 538.0 (0.63), 540.3 (0.77)", "r²SCAN, half a hole": "533.6 (1.13), 537.7 (0.69), 540.1 (0.85)", "LAK, whole hole": "533.1 (1.14), 537.9 (0.58), 540.3 (0.75)"}, "edge_eV": {"r²SCAN, whole hole": 531.59, "r²SCAN, half a hole": 531.39, "LAK, whole hole": 531.56}, "mean_energy_eV": {"r²SCAN, whole hole": 538.74, "r²SCAN, half a hole": 538.93, "LAK, whole hole": 538.71}}, {"O": "atom 122", "neighbours_(and_how_many_O_each_metal_has)": "Ga at 1.87 Å (4 O), Zn at 1.90 Å (4 O), Zn at 1.96 Å (4 O), Zn at 1.98 Å (4 O)", "initial-state_shift_in_r²SCAN_eV": -0.1, "cross-section_in_Mb_at_every_0.5_eV_from_528_eV": {"r²SCAN, whole hole": "0.00 0.00 0.00 0.00 0.00 0.00 0.00 0.02 0.06 0.14 0.26 0.46 0.75 0.93 1.06 1.19 1.13 1.05 0.87 0.66 0.64 0.68 0.66 0.61 0.61 0.57 0.52 0.51 0.53 0.54 0.53 0.49 0.44 0.39 0.42 0.47 0.47 0.48 0.48 0.46 0.46"}, "peaks_in_eV_(and_Mb)": {"r²SCAN, whole hole": "535.6 (1.20), 538.6 (0.69), 542.5 (0.54)", "r²SCAN, half a hole": "536.4 (1.35), 538.3 (0.88)", "LAK, whole hole": "535.4 (1.18), 538.4 (0.65)"}, "edge_eV": {"r²SCAN, whole hole": 532.95, "r²SCAN, half a hole": 532.97, "LAK, whole hole": 532.85}, "mean_energy_eV": {"r²SCAN, whole hole": 539.36, "r²SCAN, half a hole": 539.71, "LAK, whole hole": 539.31}}, {"O": "atom 166", "neighbours_(and_how_many_O_each_metal_has)": "Ga at 1.87 Å (4 O), In at 2.08 Å (5 O), In at 2.48 Å (6 O)", "initial-state_shift_in_r²SCAN_eV": -0.54, "cross-section_in_Mb_at_every_0.5_eV_from_528_eV": {"r²SCAN, whole hole": "0.00 0.00 0.00 0.00 0.02 0.08 0.20 0.30 0.41 0.66 0.98 1.03 0.93 0.83 0.77 0.75 0.72 0.71 0.67 0.56 0.46 0.42 0.47 0.58 0.65 0.63 0.58 0.50 0.40 0.36 0.35 0.32 0.29 0.29 0.32 0.37 0.38 0.38 0.36 0.38 0.40"}, "peaks_in_eV_(and_Mb)": {"r²SCAN, whole hole": "533.3 (1.05), 540.0 (0.65)", "r²SCAN, half a hole": "534.1 (1.05), 536.6 (0.94), 539.9 (0.76)", "LAK, whole hole": "533.3 (1.01), 540.1 (0.63)"}, "edge_eV": {"r²SCAN, whole hole": 531.23, "r²SCAN, half a hole": 531.18, "LAK, whole hole": 531.23}, "mean_energy_eV": {"r²SCAN, whole hole": 538.25, "r²SCAN, half a hole": 538.43, "LAK, whole hole": 538.23}}, {"O": "atom 82", "neighbours_(and_how_many_O_each_metal_has)": "Ga at 1.88 Å (4 O), Ga at 1.93 Å (5 O), Zn at 1.93 Å (4 O)", "initial-state_shift_in_r²SCAN_eV": 0.38, "cross-section_in_Mb_at_every_0.5_eV_from_528_eV": {"r²SCAN, whole hole": "0.00 0.00 0.00 0.00 0.00 0.00 0.00 0.01 0.05 0.16 0.38 0.80 1.27 1.45 1.33 1.14 1.00 0.88 0.77 0.66 0.59 0.54 0.48 0.43 0.42 0.41 0.37 0.37 0.40 0.38 0.35 0.33 0.35 0.37 0.37 0.40 0.43 0.45 0.45 0.46 0.48"}, "peaks_in_eV_(and_Mb)": {"r²SCAN, whole hole": "534.5 (1.45)", "r²SCAN, half a hole": "535.6 (1.35), 541.8 (0.51)", "LAK, whole hole": "534.4 (1.40)"}, "edge_eV": {"r²SCAN, whole hole": 532.75, "r²SCAN, half a hole": 532.79, "LAK, whole hole": 532.69}, "mean_energy_eV": {"r²SCAN, whole hole": 538.69, "r²SCAN, half a hole": 538.97, "LAK, whole hole": 538.66}}, {"O": "atom 96", "neighbours_(and_how_many_O_each_metal_has)": "Ga at 1.92 Å (4 O), In at 2.17 Å (5 O), In at 2.22 Å (6 O), In at 2.47 Å (6 O)", "initial-state_shift_in_r²SCAN_eV": 0.2, "cross-section_in_Mb_at_every_0.5_eV_from_528_eV": {"r²SCAN, whole hole": "0.00 0.00 0.00 0.00 0.00 0.00 0.02 0.08 0.29 0.65 0.99 1.20 1.20 0.98 0.74 0.61 0.61 0.65 0.65 0.68 0.70 0.62 0.57 0.62 0.61 0.51 0.43 0.46 0.46 0.40 0.36 0.33 0.31 0.30 0.29 0.32 0.35 0.36 0.40 0.44 0.43"}, "peaks_in_eV_(and_Mb)": {"r²SCAN, whole hole": "533.7 (1.23), 537.9 (0.71), 539.7 (0.63)", "r²SCAN, half a hole": "533.6 (1.13), 537.6 (0.92), 539.4 (0.79), 541.3 (0.63)", "LAK, whole hole": "533.7 (1.21), 537.9 (0.67), 539.7 (0.61), 541.8 (0.45)"}, "edge_eV": {"r²SCAN, whole hole": 531.93, "r²SCAN, half a hole": 531.75, "LAK, whole hole": 531.89}, "mean_energy_eV": {"r²SCAN, whole hole": 538.39, "r²SCAN, half a hole": 538.55, "LAK, whole hole": 538.39}}, {"O": "atom 118", "neighbours_(and_how_many_O_each_metal_has)": "Ga at 1.82 Å (4 O), Ga at 1.91 Å (6 O), Zn at 2.00 Å (5 O)", "initial-state_shift_in_r²SCAN_eV": -0.28, "cross-section_in_Mb_at_every_0.5_eV_from_528_eV": {"r²SCAN, whole hole": "0.00 0.00 0.00 0.00 0.00 0.00 0.02 0.05 0.16 0.32 0.47 0.64 0.80 0.99 1.26 1.21 0.94 0.85 0.82 0.70 0.60 0.56 0.53 0.55 0.54 0.50 0.51 0.57 0.62 0.60 0.56 0.51 0.44 0.38 0.38 0.34 0.30 0.31 0.37 0.42 0.40"}, "peaks_in_eV_(and_Mb)": {"r²SCAN, whole hole": "535.2 (1.30), 542.0 (0.62)", "r²SCAN, half a hole": "535.5 (1.31), 542.0 (0.81), 547.3 (0.48)", "LAK, whole hole": "535.2 (1.24), 542.2 (0.60)"}, "edge_eV": {"r²SCAN, whole hole": 532.28, "r²SCAN, half a hole": 532.54, "LAK, whole hole": 532.22}, "mean_energy_eV": {"r²SCAN, whole hole": 538.89, "r²SCAN, half a hole": 539.29, "LAK, whole hole": 538.85}}], "mean_spectrum_of_those_atoms": {"cross-section_in_Mb_at_every_0.5_eV_from_528_eV": {"r²SCAN, whole hole": "0.00 0.00 0.00 0.00 0.00 0.02 0.05 0.09 0.19 0.38 0.60 0.78 0.93 1.03 1.05 0.99 0.87 0.80 0.73 0.64 0.61 0.57 0.55 0.60 0.62 0.58 0.54 0.52 0.50 0.45 0.42 0.40 0.38 0.37 0.37 0.38 0.38 0.37 0.39 0.40 0.41", "r²SCAN, half a hole": "0.00 0.00 0.00 0.00 0.01 0.03 0.07 0.13 0.23 0.36 0.51 0.68 0.81 0.93 1.04 1.09 1.07 1.02 0.91 0.83 0.77 0.70 0.69 0.75 0.74 0.68 0.67 0.67 0.64 0.58 0.55 0.51 0.47 0.46 0.46 0.44 0.43 0.43 0.45 0.46 0.45", "LAK, whole hole": "0.00 0.00 0.00 0.00 0.00 0.02 0.05 0.10 0.21 0.40 0.61 0.78 0.93 1.01 1.03 0.96 0.84 0.77 0.69 0.61 0.58 0.54 0.52 0.56 0.60 0.56 0.52 0.50 0.49 0.45 0.42 0.40 0.38 0.37 0.37 0.37 0.37 0.37 0.38 0.40 0.40"}, "peaks_in_eV_(and_Mb)": {"r²SCAN, whole hole": "534.9 (1.05), 539.9 (0.62)", "r²SCAN, half a hole": "535.5 (1.09), 539.7 (0.76)", "LAK, whole hole": "534.9 (1.03), 539.9 (0.60)"}, "edge_eV": {"r²SCAN, whole hole": 532.17, "r²SCAN, half a hole": 532.08, "LAK, whole hole": 532.12}, "mean_energy_eV": {"r²SCAN, whole hole": 538.76, "r²SCAN, half a hole": 539.06, "LAK, whole hole": 538.74}}, "run_times": ["r²SCAN ground state, with core levels and field gradients, in VASP (168 atoms): 764 s on 16 vCPUs (AMD EPYC).", "r²SCAN single point with a core hole, and its absorption at that density, in VASP, 8 runs (168 atoms): 1,408 to 3,017 s each on 16 vCPUs (AMD EPYC, Intel Xeon).", "r²SCAN single point with half a core hole, and its absorption at that density, in VASP, 8 runs (168 atoms): 1,517 to 3,050 s each on 16 vCPUs (AMD EPYC, Intel Xeon).", "LAK single point with a core hole, and its absorption at that density, in VASP, 8 runs (168 atoms): 1,750 to 3,157 s each on 16 vCPUs (AMD EPYC, Intel Xeon).", "LAK ground state, with core levels and field gradients, in VASP (168 atoms): 886 s on 16 vCPUs (AMD EPYC)."]}